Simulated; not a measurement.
{"formula": "TiPd2Zn2In", "space_group": "P-3m1", "property": "magnetic ground state among collinear orders", "method": {"name": "r²SCAN", "program": "dft", "known_error": "On metals with no moment on V to Ni or in an f shell in our tests, it told rightly whether a magnet has a net moment or is an antiferromagnet in 4 of 7, gave moments to 7 of 18 that have no magnetic order, and made weak magnets' moments several times too large. Its competing phases and elements may have used any of our builds. Put on one zero, their energies agreed within 0.13 meV per atom in nine of ten, but about one magnetic run in fifty ended in another state."}, "notes": ["The moments are spins alone, and a site's is that within a sphere whose radius is about 0.4 of its atom's shortest bond."], "values": {"magnetic_order": "antiferromagnetic", "kind_of_order_is_decided_in_this_method": false, "net_moment_μB_per_formula_unit": 0.0, "site_moments_μB": {"Ti": [0.34, -0.34]}}, "structure": {"cell": {"a": 4.394, "c": 5.685}, "sites": [["Ti", "1a", 0, 0, 0], ["Pd", "2d", "1/3", "2/3", 0.2614], ["Zn", "2d", "1/3", "2/3", 0.7936], ["In", "1b", 0, 0, 0.5]], "relaxed_in": "r²SCAN", "starting_structure": "a calculated one from the Alexandria database"}, "ground_state": {"method": "r²SCAN", "program": "dft", "energy_above_hull_meV_per_atom": 79}, "notes_on_the_results": {"notes": ["The magnetic order is undecided, since the lowest states are too close to rank with confidence. The values are for one of them. Spins are opposed in 2/3 of the Ti–Ti pairs at 4.39 Å and in none at 5.69 Å. The spins form alternating (100) layers, 3.8 Å apart. Only some starts reach its moments, and DFT often gives such a metal moments that the real one lacks, so this one's may not be real.", "This is the lowest state found from six collinear starts. With the full k-points, and relaxed only where that promised a gain, this state lies 0.6 meV per Ti below the state without moments. Relaxing this order promised next to no gain, so its structure is the one to which the parallel start relaxed."]}}